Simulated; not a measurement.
{"formula": "Ce2USe3S3", "space_group": "P-62m", "property": "magnetic ground state among collinear orders", "method": {"name": "r²SCAN", "program": "dft", "known_error": "On compounds of Ce, Yb and the actinides in our tests, it told rightly whether a magnet has a net moment or is an antiferromagnet in 29 of 41, and gave moments to 30 of 43 that have no magnetic order. Its competing phases and elements may have used any of our builds. Put on one zero, their energies agreed within 0.13 meV per atom in nine of ten, but about one magnetic run in fifty ended in another state."}, "notes": ["The moments are spins alone, and a site's is that within a sphere whose radius is about 0.4 of its atom's shortest bond.", "The values with spin–orbit coupling rest on a further run, with no atom moved and the spins started along c. All the others leave it out. A small change in an actinide's spin doesn't show that the coupling matters little.", "The polarisation is averaged over about 0.1 eV.", "r²SCAN leaves the 4f electron of trivalent Ce at the Fermi level, which can make an insulator a metal. A partly filled 4f shell has several states in r²SCAN, and a calculation can end in one that is up to 0.1 eV per atom above the lowest.", "A partly filled 5f shell has several states in r²SCAN, and a calculation can end in one that is up to 0.1 eV per atom above the lowest, with another gap and another ranking of the magnetic orders.", "The moments on uranium are the spins alone, without the orbital moment, which opposes the spin and is usually as large or larger. The real moments on uranium, and their order, may be quite different, or they may vanish.", "r²SCAN can give a metal moments that are too large, or that the real one lacks, and can choose the wrong order.", "The moment on Ce is the spin alone, without the orbital moment, which opposes the spin and is usually larger."], "caution": "Some of these results are doubtful; see the notes after them.", "values": {"magnetic_order": "ferromagnetic", "kind_of_order_is_decided_in_this_method": false, "net_moment_μB_per_formula_unit": 2.08, "magnetisation_T": 0.12, "site_moments_μB": {"Ce": 0.56, "U": 1.47, "Se": -0.1, "S": -0.12}, "spin_polarisation_at_fermi_level_percent": 91, "with_spin_orbit": {"sizes_of_spin_moments_μB": {"Ce": 0.54, "U": 1.31}, "net_spin_moment_μB_per_formula_unit": 1.93}, "without_it_on_the_same_k_points": {"sizes_of_spin_moments_μB": {"Ce": 0.4, "U": 1.61}, "net_spin_moment_μB_per_formula_unit": 2.22}, "list_of_orders": [{"order": "parallel spins (0.3 μB on Ce)", "energy_meV_per_magnetic_atom": 0}, {"order": "spins opposed in none of the U–U pairs at 4.18 Å, 2/3 at 7.45 Å, 2/3 of the Ce–Ce pairs at 4.30 Å and 1/3 of the Ce–U pairs at 4.78 Å (0.3 μB on Ce)", "energy_meV_per_magnetic_atom": 0.1}, {"order": "spins opposed in none of the U–U pairs at 4.18 Å, 2/3 at 7.45 Å, 2/3 of the Ce–Ce pairs at 4.30 Å and 2/3 of the Ce–U pairs at 4.78 Å", "energy_meV_per_magnetic_atom": 1.2}, {"order": "spins opposed in all of the U–U pairs at 4.18 Å and none at 7.45 Å (no moment on Ce and 1.8 μB on U)", "energy_meV_per_magnetic_atom": 6.6}]}, "structure": {"cell": {"a": 7.531, "c": 4.098}, "sites": [["Ce", "2c", "1/3", "2/3", 0], ["U", "1b", 0, 0, 0.5], ["Se", "3g", 0.4027, 0, 0.5], ["S", "3f", 0.7497, 0, 0]], "relaxed_in": "r²SCAN", "starting_structure": "a calculated one from the Alexandria database"}, "ground_state": {"method": "r²SCAN", "program": "dft", "energy_above_hull_meV_per_atom": 43}, "notes_on_the_results": {"notes": ["By their coarse meshes of k-points, the list's energies can be several meV off.", "The magnetic order is undecided, since the lowest states are too close to rank with confidence. One of them has a net moment of 1.4 μB per formula unit, and the values are for another.", "This is the lowest state found from ten collinear starts. The list's distances and energies, per Ce or U atom, are from rougher runs with fewer k-points, on the structure relaxed from parallel spins. With the two compared states relaxed and with the full k-points, the best other state lies 8.1 meV per Ce or U atom higher. The list leaves out further states, from +2.1 up.", "It isn't a half-metal: the minority spin has a gap of 0.39 eV, but the Fermi level lies 0.18 eV below it. r²SCAN puts the filled 5f levels of uranium too high and the empty ones too low, which can close a gap, and then makes its magnetic order and spin polarisation unreliable."]}}